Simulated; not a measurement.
{"formula": "Na4(O2)F6", "space_group": "P-1", "property": "relaxed structure and formation energy", "method": {"name": "r²SCAN", "program": "dft", "known_error": "On oxides and halides in our tests, it missed measured formation enthalpies by 0.07 eV per atom and volumes by 1% on average. Its competing phases and elements may have used any of our builds. Put on one zero, their energies agreed within 0.13 meV per atom in nine of ten, but about one magnetic run in fifty ended in another state."}, "notes": ["A learned potential took the relaxation's first steps, and DFT finished it. No distortion of lower symmetry was looked for, except any that an order of spins or orbitals brings, so the crystal may be unstable against one.", "The hull is built from a list of measured and predicted phases of these elements, in the same method. Most of those were relaxed by a learned potential and then loosely by DFT, which in a few left the potential's cell as it was.", "A label such as Na1 counts that element's sites, in the structure's order.", "The formation energy is relative to bcc Na, O₂ molecules and F₂ molecules.", "Our list of phases has no other structure of this formula, so none was compared."], "caution": "Some of these results are doubtful; see the notes after them.", "structure": {"cell": {"a": 4.509, "b": 5.692, "c": 7.313, "alpha": 112.78, "beta": 90.33, "gamma": 111.46}, "sites": [["Na", "2i", 0.0385, 0.0625, 0.2374], ["Na", "2i", 0.3188, 0.6225, 0.9119], ["O", "2i", 0.4701, 0.9055, 0.4262], ["F", "2i", 0.1558, 0.3266, 0.0624], ["F", "2i", 0.1915, 0.2612, 0.6052], ["F", "2i", 0.474, 0.9678, 0.7965]], "relaxed_in": "r²SCAN", "before_relaxation": {"source": "a calculated one from the Alexandria database", "space_group": "P-1", "cell": {"a": 4.609, "b": 5.796, "c": 7.451, "alpha": 112.46, "beta": 90.38, "gamma": 111.11}, "sites": [["Na", "2i", 0.0389, 0.0619, 0.2369], ["Na", "2i", 0.3185, 0.6201, 0.9104], ["O", "2i", 0.4733, 0.9057, 0.4248], ["F", "2i", 0.1531, 0.3237, 0.0612], ["F", "2i", 0.1972, 0.2624, 0.6037], ["F", "2i", 0.4741, 0.97, 0.7975]]}}, "values": {"formation_energy_eV_per_atom": -1.917, "energy_above_hull_meV_per_atom": 76, "cohesive_energy_eV_per_atom": 3.19, "band_gap_eV": 0.52, "gap_is_direct": false, "least_direct_gap_eV": 0.59, "density_g_per_cm3": 2.49, "volume_Å3_per_atom": 13.22, "magnetic_order": "none", "dimensions_of_bonding": 3, "is_polar": false, "nearest_neighbours_Å": {"O–O": 1.13, "O–F": 2.0, "Na–F": 2.26}, "neighbours": {"Na1": "6 F at 2.26 to 2.46 Å", "Na2": "6 F at 2.26 to 2.32 Å [NaF₆ octahedron, angles 76 to 101°]", "O": "1 O at 1.13 Å", "F1": "5 Na (3 at 2.26, 1 at 2.28 and 1 at 2.30 Å)", "F2": "1 O at 2.04 Å and 3 Na (1 at 2.27 and 2 at 2.46 Å)", "F3": "1 O at 2.00 Å and 4 Na at 2.26 to 2.32 Å"}, "shortest_distances_of_other_pairs_Å": {"Na–Na": 3.05}, "lowest_mixture_of_other_formulas": [{"formula": "NaF", "space_group": "Fm-3m", "share_of_atoms": 0.667, "formation_energy_eV_per_atom": -2.951, "structure_is_from": "the Materials Project"}, {"formula": "OF", "space_group": "C2", "share_of_atoms": 0.333, "formation_energy_eV_per_atom": -0.075, "structure_is_from": "Alexandria"}], "energy_above_that_mixture_meV_per_atom": 76}, "notes_on_the_results": {"notes": ["With a gap as narrow as this crystal's, r²SCAN can put the wrong valley lowest, as it does in Ge.", "Through its 6 F, Na1 shares edges with 7 Na, and corners with 4 Na (Na–F–Na 151 to 174°). Through its 6 F, Na2 shares edges with 8 Na, and corners with 4 Na (Na–F–Na 151 to 174°). That count leaves out O.", "The relaxed crystal is itself among the listed phases, one from Alexandria.", "No moments survive from a start with parallel spins.", "The band gap is indirect, from Γ to a point near k = (0.5, −0.35, 0.1). The least direct gap lies at a point near k = (0.51, −0.28, 0.05). Here k is in the reciprocal axes of the conventional cell.", "At its size, the gap in r²SCAN is typically 20 to 40% too narrow, by our tests, and can be under half the real one."]}, "run_times": {"relaxation_and_ground_state": ["The learned potential PET-MAD, first guess at the structure, which DFT may not use (12 atoms): 15 s on 4 vCPUs (AMD EPYC).", "r²SCAN single point (12 atoms, 60 k-points, spin-polarised): 25 s on 4 vCPUs (Intel Xeon).", "r²SCAN relaxation, 2 runs (12 atoms): 12 s (280 k-points, 2 steps) and 18 s (120 k-points, 8 steps) on 16 vCPUs (Intel Xeon).", "r²SCAN single point with band energies, 2 runs (12 atoms, 168 k-points): 3 s (bands at 45 k-points) and 24 s (bands at 428 k-points) on 16 vCPUs.", "Together these used 18 vCPU-minutes."]}}